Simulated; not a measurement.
{"material": "amorphous TiO₂", "defect": "Pb in place of Ti", "method": "These results are calculated by density functional theory, in the hybrid HSE06 unless a key names another functional. The film is modelled by 6 periodic cells, with no surface, which were chosen from 8 for a low energy and a wide gap. First the learned potential PET-MAD-S 1.6 quenched them from the melt at about 50 K/ps, with springs to keep hot anions from pairing. r²SCAN then aged each by keeping whichever of over 100 local disturbances lowered it, and r²SCAN+rVV10 relaxed it to zero stress. Plain r²SCAN then relaxed its atoms once more. Each site is a random Ti atom of a cell. The film only relaxes about the defect, and isn't melted or annealed with it, so an impurity that was there during growth may be bonded otherwise. Our plane-wave PAW DFT code relaxed each charge at fixed volume and spin, first in r²SCAN (500 eV) from distorted starts and from the neighbouring charges' structures, and then in HSE06 (450 eV) from the best of those, at Γ. Spin–orbit coupling and zero-point motion are left out. Charged cells have Kumagai and Oba's correction, and vertical levels that of Gake et al., both in our own code, with the film's dielectric constants from perturbation theory in r²SCAN, at Γ in one to three of its cells.", "known_error": "In our tests, mostly on vacancies, H and main-group guests in oxides and nitrides, a site's thermodynamic level in HSE06 moved by 0.05 eV in VASP at the same structures (root mean square), by 0.2 in a cell four times as large, and by 0.2 with 60% more starts, which moved a mean of six sites by 0.1. Most hardly moved, and a few by 1 eV or more. Those starts moved HSE06's vertical levels by 0.4 eV, and formation energies in both HSE06 and r²SCAN by 0.2, apart from two sites in Si₃N₄. Where we compared them, HSE06's gaps of such cells lay from about 1.5 eV under measured ones (SiO₂ and AlN) to about 1 over (Nb₂O₅), so whether a level near an edge is in a real film's gap isn't settled.", "check_against_measurements": "In HSE06, eleven vertical levels in amorphous oxides were 0.9 eV from measured absorption, photoemission and detrapping energies (root mean square), which misses our bar of 0.6, though an absorption also has the attraction that these leave out. The error in a change was 1.2 eV, against 2.1 for predicting none. HSE06's thermodynamic levels in two silicate glasses failed against redox potentials in melts: under 80% of pairs were in order, and changes were worse than predicting none. A melt compensates each charge and these cells don't, and the errors follow the defect's charge, by about 1 eV for each unit.", "definitions": "A level is the Fermi level at which two relaxed charges are equal in energy, whatever barrier lies between them. A vertical level keeps the atoms of its first charge, and has no attraction between electron and hole. Each method's edges are its own highest filled and lowest empty levels of the same cell with nothing added. They can be tail states, and they and the film's own traps can lie on the miscoordinated atoms that a fast quench leaves. U is the level at which a charge gains an electron less that at which it loses one. It is given only at sites where every carrier is on or beside the defect, and the spin on the Pb changes in both steps with no bond between anions made or broken, so its mean needn't be the difference of the mean levels. A carrier counts as spread if under about half of it lies in a sphere of 15 atoms' volume. So small a cell can't hold a shallow, hydrogen-like state. A state with no unpaired electron is spin-restricted. Each method has its own state of each charge, which is the lowest that it found, except that one with a spread carrier has to be 0.7 eV lower to count, and one with a carrier trapped elsewhere 0.5 eV. Charges that weren't tried can be lower, as the film itself can trap further carriers. A bond is any contact within 0.45 Å of the covalent radii's sum that no third atom bridges at over 80°. Formation energies have the Fermi level at the method's own valence edge, and exchange atoms with fcc Pb and ω-Ti. They leave out what the glass itself gained, where undoing the defect shows a gain. If the Pb held all the change, its formal valence would be the charge plus 4. An atom's spin or share is that in its Voronoi cell.", "charges_tried": ["+1", "0", "−1", "−2"], "site": "3 of 6", "place_angstrom": [9.43, 6.11, 5.74], "bonds_of_the_Ti_that_was_there_in_r2scan": "O at 1.83, O at 1.90, O at 1.91, O at 1.99, O at 2.01, O at 2.17 Å", "the_host_cells_atoms_by_number_of_bonds_in_r2scan": {"O": {"2": 15, "3": 51, "4": 6}, "Ti": {"5": 11, "6": 23, "7": 2}}, "structure_before_relaxing_made_from_the_r2scan_host": {"lattice_angstrom": [[10.487, 0.106, 0.014], [0.114, 10.981, 0.241], [0.017, 0.239, 10.713]], "positions_angstrom": {"O1": [6.76, 10.45, 10.22], "O2": [5.53, 4.83, 2.28], "O3": [4.77, 5.55, 10.15], "O4": [4.25, 8.07, 8.54], "O5": [6.57, 1.28, 1.33], "O6": [2.35, 3.66, 6.35], "O7": [2.44, 10.53, 4.53], "O8": [7.01, 5.62, 9.1], "O9": [0.89, 9.74, 0.11], "O10": [2.96, 9.18, 2.09], "O11": [5.14, 6.14, 7.32], "O12": [2.54, 11.28, 7.85], "O13": [1.26, 11.02, 2.43], "O14": [10.51, 5.24, 1.99], "O15": [5.25, 8.4, 5.93], "O16": [8.03, 5.24, 6.68], "O17": [10.33, 3.77, 10.89], "O18": [1.51, 1.32, -0.18], "O19": [10.34, 4.93, 7.31], "O20": [3.52, 6.74, 1.22], "O21": [10.3, 7.32, 6.8], "O22": [0.78, 2.41, 7.95], "O23": [7.03, 9.34, 4.1], "O24": [3.74, 6.77, 4.85], "O25": [6.07, 3.58, 7.82], "O26": [4.7, 3.18, 0.64], "O27": [0.74, 2.7, 3.22], "O28": [9.84, 6.08, 9.46], "O29": [2.83, 9.12, 6.83], "O30": [0.33, 7.08, 0.6], "O31": [8.21, 10.33, 1.95], "O32": [8.21, 3.77, 2.57], "O33": [4.35, 1.87, 6.59], "O34": [9.52, 1.55, 1.7], "O35": [2.28, 6.34, 6.64], "O36": [9.49, 0.78, 10.05], "O37": [1.32, 7.17, 3.48], "O38": [3.7, 0.89, 0.93], "O39": [1.83, 5.41, 9.43], "O40": [3.73, 10.24, 10.18], "O41": [3.15, 4.97, 3.31], "O42": [10.23, 10.97, 6.58], "O43": [1.46, 1.49, 5.5], "O44": [0.58, 9.13, 5.17], "O45": [6.75, 1.93, 5.93], "O46": [3.51, 2.12, 3.72], "O47": [2.32, 4.02, 0.86], "O48": [6.95, 8.31, 8.52], "O49": [8.75, 9.08, 10.48], "O50": [0.47, 4.95, 4.96], "O51": [6.54, 6.06, 4.81], "O52": [5.69, 9.83, 1.75], "O53": [7.14, 3.56, 0.11], "O54": [5.52, 7.39, 3.0], "O55": [8.14, 7.61, 2.1], "O56": [1.34, 7.93, 8.83], "O57": [5.59, 1.83, 9.49], "O58": [9.43, 2.62, 5.8], "O59": [5.1, 4.12, 5.14], "O60": [5.49, 11.17, 4.68], "O61": [5.88, 7.73, 0.26], "O62": [5.42, 10.62, 7.65], "O63": [3.34, 3.02, 9.01], "O64": [6.24, 2.22, 3.41], "O65": [7.73, 0.83, 7.91], "O66": [9.6, 9.26, 8.29], "O67": [8.37, 7.79, 5.57], "O68": [8.86, 3.25, 8.81], "O69": [8.22, 0.63, 4.18], "O70": [10.38, 9.05, 2.5], "O71": [9.11, 6.4, 3.88], "O72": [7.87, 10.01, 6.6], "Ti73": [10.1, 7.09, 2.41], "Ti74": [6.88, 0.27, 3.06], "Ti75": [0.61, 5.41, 10.81], "Ti76": [2.98, 2.71, 10.76], "Ti77": [8.49, 1.1, 5.98], "Ti78": [5.48, 0.38, 0.22], "Ti79": [4.95, 5.67, 3.89], "Ti80": [7.42, 7.51, 3.91], "Ti81": [3.8, 7.49, 6.71], "Ti82": [4.58, 8.16, 1.65], "Ti83": [1.9, 1.37, 3.67], "Ti84": [1.07, 6.27, 8.04], "Ti85": [3.83, 9.94, 8.34], "Ti86": [7.85, 9.9, 8.75], "Ti87": [0.51, 3.39, 6.18], "Ti88": [2.47, 10.56, 0.81], "Ti89": [1.44, 9.22, 3.44], "Ti90": [6.04, 1.59, 7.64], "Ti91": [1.59, 10.61, 6.23], "Ti92": [5.01, 2.14, 4.78], "Ti93": [0.11, 8.61, 9.93], "Ti94": [6.15, 4.94, 6.49], "Ti95": [5.8, 7.1, 9.22], "Ti96": [2.7, 2.28, 7.46], "Ti97": [3.92, 4.97, 1.14], "Ti98": [9.79, -0.08, 1.13], "Ti99": [6.17, 9.84, 5.77], "Ti100": [9.58, 9.05, 6.4], "Ti101": [9.91, 3.35, 2.09], "Ti102": [5.78, 3.96, 9.72], "Ti103": [6.61, 3.27, 1.87], "Ti104": [2.11, 5.84, 4.5], "Ti105": [8.69, 4.97, 8.52], "Ti106": [7.34, 8.94, 0.95], "Ti107": [10.29, 2.3, 9.58], "Pb108": [9.43, 6.11, 5.74]}}, "gap_in_hse06_ev": 4.27, "gap_in_r2scan_ev": 3.01, "levels": [{"charges": "+1/0", "above_valence_edge_in_hse06_ev": 1.28, "below_conduction_edge_in_hse06_ev": 2.99, "above_valence_edge_in_r2scan_ev": 0.68}, {"charges": "0/−1", "above_valence_edge_in_hse06_ev": 2.64, "below_conduction_edge_in_hse06_ev": 1.63, "above_valence_edge_in_r2scan_ev": 1.69}, {"charges": "−1/−2", "above_valence_edge_in_hse06_ev": 1.52, "below_conduction_edge_in_hse06_ev": 2.75, "above_valence_edge_in_r2scan_ev": 0.89}, {"charges": "0/−2", "above_valence_edge_in_hse06_ev": 2.08, "below_conduction_edge_in_hse06_ev": 2.19, "above_valence_edge_in_r2scan_ev": 1.29}], "vertical_levels": [{"from_charge": "+1", "to_charge": "0", "above_valence_edge_in_hse06_ev": 2.31, "below_conduction_edge_in_hse06_ev": 1.96}, {"from_charge": "0", "to_charge": "−1", "above_valence_edge_in_hse06_ev": 3.89, "below_conduction_edge_in_hse06_ev": 0.38}, {"from_charge": "−1", "to_charge": "0", "above_valence_edge_in_hse06_ev": 0.94, "below_conduction_edge_in_hse06_ev": 3.33}, {"from_charge": "−1", "to_charge": "−2", "above_valence_edge_in_hse06_ev": 2.58, "below_conduction_edge_in_hse06_ev": 1.68}, {"from_charge": "−2", "to_charge": "−1", "above_valence_edge_in_hse06_ev": 0.68, "below_conduction_edge_in_hse06_ev": 3.59}], "u_by_charge_in_hse06_ev": {"−1": -1.12}, "states_in_hse06": [{"charge": "+1", "unpaired_electrons": 1, "carriers": "on or beside the defect", "lowest_of_the_charges_tried_at_fermi_levels": "below 1.28 eV", "formation_energy_in_r2scan_ev": 7.27, "correction_included_in_hse06_ev": 0.17, "bonds_of_the_added_Pb": "O at 2.19, O at 2.28, O at 2.31, O at 2.41, O at 2.42, O at 2.54 Å", "new_bonds_between_anions": ["O67–O71 at 1.40 Å"], "atoms_with_most_spin": [{"atom": "Pb108", "spin": 0.27}, {"atom": "O32", "spin": 0.21, "from_the_added_atom_angstrom": 2.3, "bonds": "Ti at 1.91, Ti at 1.98, Pb at 2.28 Å"}, {"atom": "O16", "spin": 0.11, "from_the_added_atom_angstrom": 2.2, "bonds": "Ti at 1.83, Ti at 1.94, Pb at 2.19 Å"}], "other_minima": [{"uncorrected_energy_over_this_in_hse06_ev": 0.35, "unpaired_electrons": 1, "carriers": "some trapped elsewhere in the film"}, {"uncorrected_energy_over_this_in_hse06_ev": 0.56, "unpaired_electrons": 1, "carriers": "some trapped elsewhere in the film"}], "unpaired_electrons_tried_in_either_method": [1], "starts": {"HSE06": 3, "r²SCAN": 17}, "largest_force_ev_per_angstrom": 0.032, "relaxed_positions_of_atoms_that_moved_over_0.15_angstrom": {"O5": [6.43, 1.23, 1.42], "O6": [2.45, 3.62, 6.57], "O8": [6.91, 5.46, 8.94], "O11": [4.96, 6.14, 7.45], "O14": [10.33, 5.34, 2.04], "O16": [7.84, 5.02, 6.66], "O20": [3.47, 6.76, 1.08], "O21": [9.91, 7.36, 6.98], "O23": [6.82, 9.37, 4.08], "O24": [3.8, 6.6, 4.99], "O25": [5.9, 3.45, 7.95], "O27": [0.92, 2.7, 2.89], "O34": [9.41, 1.54, 1.84], "O35": [2.05, 6.51, 6.5], "O39": [1.67, 5.47, 9.31], "O41": [3.25, 5.09, 3.22], "O44": [0.72, 9.07, 5.21], "O48": [6.95, 8.16, 8.56], "O50": [0.76, 4.65, 4.83], "O51": [6.76, 6.1, 4.56], "O54": [5.35, 7.38, 2.98], "O59": [5.24, 4.16, 5.25], "O63": [3.41, 3.0, 9.15], "O65": [7.78, 0.67, 7.82], "O66": [9.64, 9.47, 8.31], "O67": [8.75, 7.98, 4.76], "O71": [9.39, 6.86, 4.21], "O72": [7.85, 9.65, 6.56], "Ti73": [10.18, 7.15, 2.28], "Ti75": [0.59, 5.49, 10.68], "Ti80": [7.22, 7.64, 3.64], "Ti84": [0.83, 6.37, 7.86], "Ti87": [0.65, 3.39, 6.29], "Ti94": [6.03, 4.84, 6.83], "Ti96": [2.77, 2.24, 7.63], "Pb108": [8.72, 4.7, 4.67]}}, {"charge": "0", "unpaired_electrons": 0, "lowest_of_the_charges_tried_at_fermi_levels": "above 1.28 eV and below 2.08 eV", "formation_energy_in_r2scan_ev": 7.95, "bonds_of_the_added_Pb": "O at 2.03, O at 2.08, O at 2.08, O at 2.13, O at 2.23, O at 2.33 Å", "unpaired_electrons_tried_in_either_method": [0], "starts": {"HSE06": 2, "r²SCAN": 17}, "largest_force_ev_per_angstrom": 0.016, "relaxed_positions_of_atoms_that_moved_over_0.15_angstrom": {"O21": [10.06, 7.33, 6.99], "O23": [6.88, 9.38, 4.06], "O27": [0.84, 2.67, 3.08], "O50": [0.67, 4.76, 4.9], "O67": [8.58, 8.0, 5.16], "O71": [8.9, 6.2, 3.57], "Ti87": [0.55, 3.27, 6.32], "Pb108": [9.44, 5.98, 5.52]}}, {"charge": "−1", "unpaired_electrons": 1, "carriers": "on or beside the defect", "formation_energy_in_r2scan_ev": 9.64, "correction_included_in_hse06_ev": -0.12, "bonds_of_the_added_Pb": "O at 2.14, O at 2.21, O at 2.24, O at 2.42, O at 2.48 Å", "atoms_with_most_spin": [{"atom": "Pb108", "spin": 0.28}, {"atom": "O32", "spin": 0.21, "from_the_added_atom_angstrom": 2.2, "bonds": "Ti at 1.91, Ti at 1.99, Pb at 2.24 Å"}, {"atom": "O16", "spin": 0.13, "from_the_added_atom_angstrom": 2.2, "bonds": "Ti at 1.83, Ti at 1.93, Pb at 2.21 Å"}, {"atom": "O58", "spin": 0.11, "from_the_added_atom_angstrom": 2.4, "bonds": "Ti at 1.84, Ti at 1.94, Pb at 2.42 Å"}], "other_minima": [{"uncorrected_energy_over_this_in_hse06_ev": 0.2, "unpaired_electrons": 1}], "unpaired_electrons_tried_in_either_method": [1], "starts": {"HSE06": 2, "r²SCAN": 15}, "largest_force_ev_per_angstrom": 0.043, "relaxed_positions_of_atoms_that_moved_over_0.15_angstrom": {"O3": [4.87, 5.52, 10.26], "O5": [6.39, 1.23, 1.45], "O6": [2.45, 3.65, 6.58], "O8": [6.91, 5.48, 8.91], "O11": [4.93, 6.16, 7.49], "O16": [7.84, 5.02, 6.64], "O20": [3.43, 6.75, 1.02], "O21": [9.87, 7.37, 6.96], "O23": [6.73, 9.38, 4.07], "O24": [3.82, 6.57, 5.05], "O25": [5.9, 3.46, 7.95], "O27": [1.0, 2.67, 2.81], "O28": [9.67, 6.03, 9.44], "O34": [9.46, 1.53, 1.84], "O35": [2.03, 6.54, 6.49], "O39": [1.67, 5.51, 9.27], "O41": [3.29, 5.13, 3.21], "O43": [1.45, 1.55, 5.36], "O44": [0.82, 9.11, 5.24], "O46": [3.63, 2.22, 3.83], "O47": [2.36, 4.14, 0.77], "O50": [0.81, 4.6, 4.8], "O51": [6.75, 6.23, 4.64], "O54": [5.25, 7.38, 2.96], "O56": [1.2, 7.99, 8.76], "O59": [5.32, 4.2, 5.26], "O60": [5.53, 11.29, 4.78], "O63": [3.41, 3.04, 9.16], "O64": [6.4, 2.31, 3.54], "O66": [9.59, 9.48, 8.35], "O67": [8.86, 8.51, 4.8], "O72": [7.79, 9.84, 6.63], "Ti75": [0.57, 5.52, 10.64], "Ti79": [5.07, 5.75, 3.94], "Ti80": [7.63, 7.68, 3.84], "Ti84": [0.78, 6.41, 7.83], "Ti87": [0.64, 3.41, 6.26], "Ti92": [5.11, 2.2, 4.9], "Ti94": [6.03, 4.88, 6.84], "Ti96": [2.78, 2.27, 7.63], "Ti101": [10.05, 3.31, 1.9], "Ti105": [8.7, 4.92, 8.36], "Pb108": [8.53, 4.51, 4.6]}}, {"charge": "−2", "unpaired_electrons": 0, "carriers": "on or beside the defect", "lowest_of_the_charges_tried_at_fermi_levels": "above 2.08 eV", "formation_energy_in_r2scan_ev": 10.53, "correction_included_in_hse06_ev": -0.2, "bonds_of_the_added_Pb": "O at 2.28, O at 2.32, O at 2.43, O at 2.54 Å", "unpaired_electrons_tried_in_either_method": [0, 2], "starts": {"HSE06": 1, "r²SCAN": 19}, "largest_force_ev_per_angstrom": 0.022, "relaxed_positions_of_atoms_that_moved_over_0.15_angstrom": {"O5": [6.41, 1.23, 1.42], "O6": [2.47, 3.67, 6.59], "O8": [6.86, 5.49, 8.93], "O11": [4.91, 6.17, 7.5], "O16": [7.83, 5.12, 6.69], "O17": [10.41, 3.73, 10.76], "O20": [3.39, 6.75, 1.0], "O21": [9.87, 7.37, 6.96], "O23": [6.76, 9.38, 4.05], "O24": [3.84, 6.52, 5.08], "O25": [5.91, 3.47, 7.92], "O27": [1.02, 2.66, 2.8], "O28": [9.66, 6.04, 9.44], "O32": [8.28, 3.75, 2.23], "O34": [9.49, 1.51, 1.86], "O35": [2.02, 6.57, 6.48], "O39": [1.67, 5.52, 9.25], "O41": [3.3, 5.13, 3.2], "O43": [1.47, 1.56, 5.35], "O44": [0.84, 9.11, 5.23], "O46": [3.66, 2.23, 3.83], "O47": [2.34, 4.16, 0.77], "O50": [0.86, 4.58, 4.81], "O51": [6.72, 6.32, 4.65], "O52": [5.59, 9.76, 1.66], "O53": [7.04, 3.44, 0.04], "O54": [5.16, 7.38, 2.94], "O56": [1.19, 7.99, 8.75], "O58": [9.52, 2.54, 5.91], "O59": [5.39, 4.21, 5.24], "O60": [5.56, 11.3, 4.76], "O63": [3.43, 3.1, 9.17], "O64": [6.44, 2.34, 3.5], "O66": [9.57, 9.48, 8.35], "O67": [8.9, 8.54, 4.8], "O71": [9.22, 6.39, 3.77], "O72": [7.8, 9.85, 6.63], "Ti75": [0.58, 5.53, 10.63], "Ti79": [5.09, 5.76, 3.92], "Ti80": [7.7, 7.68, 3.85], "Ti82": [4.44, 8.13, 1.54], "Ti83": [2.06, 1.43, 3.63], "Ti84": [0.77, 6.42, 7.81], "Ti87": [0.63, 3.41, 6.27], "Ti92": [5.15, 2.23, 4.87], "Ti94": [6.06, 4.92, 6.85], "Ti96": [2.82, 2.3, 7.63], "Ti97": [3.89, 5.05, 1.28], "Ti101": [10.05, 3.31, 1.85], "Ti102": [5.63, 3.92, 9.77], "Pb108": [8.44, 4.41, 4.57]}}]}